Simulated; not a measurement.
{"formula": "MgSn(PO4)2", "space_group": "C2/m", "property": "band gap under pressure", "method": {"name": "r²SCAN, from cells of slightly less and more volume with the shape and atoms relaxed, at 0 K", "program": "dft", "known_error": "In our tests of r²SCAN on nine mostly stiff crystals without moments, the gap's dE/d ln V was on average 1.0 eV from the measured one and its dE/dP 7 meV per GPa, though a soft crystal's error per GPa can be many times that."}, "notes": ["The slopes leave out spin–orbit coupling, which can change them.", "The remaining notes are on the crystal's structure and ground state.", "The gap in r²SCAN is typically 20 to 30% too narrow, by our tests."], "values": {"gap_slope_with_pressure_meV_per_GPa": 21.1, "gap_slope_with_log_volume_eV": -1.66, "least_direct_gap_slope_with_log_volume_eV": -1.53, "hydrostatic_bulk_modulus_GPa": 78.8}, "structure": {"cell": {"a": 7.917, "b": 5.265, "c": 6.558, "beta": 91.28}, "sites": [["Mg", "2a", 0, 0, 0], ["Sn", "2c", 0, 0, 0.5], ["P", "4i", 0.3488, 0, 0.2544], ["O", "4i", 0.2432, 0, 0.0644], ["O", "4i", 0.2499, 0, 0.4537], ["O", "8j", 0.0347, 0.2584, 0.7385]], "relaxed_in": "r²SCAN", "starting_structure": "a calculated one, made by putting other elements into a structure from the Materials Project or the Crystallography Open Database and relaxing it with the learned potential PET-OMat"}, "ground_state": {"method": "r²SCAN", "program": "dft", "energy_above_hull_meV_per_atom": 11, "band_gap_eV": 3.78, "band_gap_with_spin_orbit_eV": 3.79, "magnetic_order": "none"}, "notes_on_the_results": {"notes": ["With 2% less and more volume (steps of 0.02 in ln V), and the shape and atoms relaxed, the pressure changes by +1.67 and −1.48 GPa, which is a bulk modulus of 78.8 GPa. Each 1% of volume changes a by 0.38%, b by 0.09% and c by 0.54%, and the angles too.", "The r²SCAN gap changes by +36 meV when squeezed and by −30 meV when stretched, so dE/d ln V is −1.66 eV and dE/dP is 21.1 meV per GPa.", "The least direct gap changes by +34 meV when squeezed and by −27 meV when stretched, so its dE/d ln V is −1.53 eV and its dE/dP is 19.4 meV per GPa."]}, "run_times": {"this_property": ["r²SCAN relaxation in a fixed cell, 7 runs (12 atoms, 288 k-points): from 8 s (2 steps) to 18 s (6 steps) on 16 vCPUs (AMD EPYC), summing to 93 s.", "r²SCAN single point with band energies, 3 runs (12 atoms, 75 k-points): from 11 s (bands at 71 k-points) to 12 s (bands at 72 k-points) on 4 vCPUs (AMD EPYC), summing to 35 s.", "Together these used 27 vCPU-minutes."]}}